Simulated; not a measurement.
{"formula": "LaAu3Sb2", "space_group": "P-1", "property": "band gap", "method": {"name": "HSE06, without phonons or spin–orbit coupling, but for the values that name the coupling", "program": "dft", "known_error": "In our tests HSE06 closed several narrow gaps, of up to 0.3 eV, and an optical one of 0.75 eV. A zero can also be false where the real crystal has a lower symmetry."}, "caution": "The crystal's structure or ground state is in some doubt; see the notes after the results.", "structure": {"cell": {"a": 5.074, "b": 7.016, "c": 8.863, "alpha": 68.95, "beta": 76.62, "gamma": 91.4}, "sites": [["La", "2i", 0.1561, 0.1693, 0.2276], ["Au", "2i", 0.1054, 0.319, 0.5685], ["Au", "2i", 0.3095, 0.1012, 0.8505], ["Au", "2i", 0.3155, 0.526, 0.8281], ["Sb", "2i", 0.2271, 0.7054, 0.079], ["Sb", "2i", 0.3767, 0.7842, 0.4924]], "relaxed_in": "r²SCAN", "starting_structure": "a calculated one from the Alexandria database"}, "values": {"band_gap_eV": 0.0, "band_gap_with_spin_orbit_eV": 0.0}, "ground_state": {"method": "r²SCAN", "program": "dft", "energy_above_hull_meV_per_atom": 84, "band_gap_eV": 0.0, "band_gap_with_spin_orbit_eV": 0.0, "magnetic_order": "none"}, "notes_on_the_results": {"notes": ["The valence and conduction bands overlap, by at least 0.64 eV.", "When HSE06 is made self-consistent with spin–orbit coupling, any gap is still under 0.05 eV.", "The remaining notes are on the crystal's structure and ground state.", "The crystal's relaxation moved far from the starting structure."]}, "run_times": {"this_property": ["HSE06 single point with band energies (12 atoms, 63 k-points, bands at 14 k-points): 52 s on 32 vCPUs (Intel Xeon).", "HSE06+SOC single point with band energies (12 atoms, 63 k-points, bands at 2 k-points): 9.6 min on 32 vCPUs (Intel Xeon).", "Together these used 5.6 vCPU-hours."]}}